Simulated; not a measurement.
{"formula": "K5CuAs2", "space_group": "P6_3/mmc", "property": "phonon spectrum", "method": {"name": "harmonic phonons by finite displacements in r²SCAN+rVV10", "program": "Our DFT code for the forces and phonopy 4.13 for the interpolation, with our own scripts for the force constants and sums", "known_error": "In our tests of r²SCAN, 11 of 136 crystals with a measured structure had an imaginary mode, and in 7 crystals whose lowest mode was at 20i to 73i cm⁻¹, VASP's lay within 9 cm⁻¹ of it."}, "notes": ["The LO–TO splitting is from Born charges and ε∞ found by perturbation theory in our DFT code with r²SCAN.", "The zone's boundary is listed only where a wave doubles the cell.", "A negative frequency is an imaginary one."], "caution": "Some of these results are doubtful; see the notes after them.", "values": {"has_imaginary_modes": null, "highest_frequency_cm-1": 287, "optical_frequencies_at_gamma_cm-1": [-7, -7, 28, 28, 36, 36, 50, 50, 69, 69, 70, 72, 78, 78, 82, 88, 90, 92, 92, 97, 97, 106, 106, 108, 108, 116, 116, 116, 116, 117, 122, 130, 136, 145, 145, 145, 145, 153, 153, 153, 153, 196, 204, 276, 287], "frequencies_at_zone_boundary_cm-1": {"A": [-4, -4, -4, -4, 32, 32, 32, 32, 37, 37, 70, 70, 73, 73, 73, 73, 76, 76, 89, 89, 95, 95, 95, 95, 107, 107, 107, 107, 116, 116, 116, 116, 127, 127, 133, 133, 145, 145, 145, 145, 153, 153, 153, 153, 201, 201, 287, 287], "M": [30, 36, 37, 39, 54, 55, 55, 55, 57, 58, 58, 63, 64, 66, 67, 68, 80, 81, 95, 95, 99, 100, 102, 103, 104, 104, 105, 110, 113, 116, 119, 122, 123, 124, 124, 128, 143, 146, 148, 148, 150, 151, 153, 155, 192, 193, 276, 278], "L": [36, 36, 42, 42, 54, 54, 54, 54, 55, 55, 59, 59, 64, 64, 68, 68, 80, 80, 95, 95, 100, 100, 103, 103, 103, 103, 110, 110, 111, 111, 122, 122, 124, 124, 127, 127, 143, 143, 147, 147, 152, 152, 154, 154, 192, 192, 277, 277]}, "dispersion_cm-1": {"(ζ, 0, 0)": {"ζ = 0": [-7, -7, 0, 0, 0, 28, 28, 36, 36, 50, 50, 69, 70, 70, 72, 78, 78, 82, 88, 90, 92, 92, 97, 102, 106, 106, 108, 108, 116, 116, 116, 117, 122, 130, 132, 136, 145, 145, 145, 145, 153, 153, 153, 164, 196, 204, 276, 287], "ζ = 1/4*": [16, 31, 32, 34, 41, 43, 45, 51, 56, 62, 62, 63, 66, 69, 70, 73, 74, 77, 83, 85, 88, 89, 95, 98, 104, 105, 109, 109, 118, 121, 121, 123, 123, 125, 125, 130, 146, 147, 147, 148, 152, 153, 154, 159, 194, 197, 276, 282], "ζ = 1/2": [30, 36, 37, 39, 54, 55, 55, 55, 57, 58, 58, 63, 64, 66, 67, 68, 80, 81, 95, 95, 99, 100, 102, 103, 104, 104, 105, 110, 113, 116, 119, 122, 123, 124, 124, 128, 143, 146, 148, 148, 150, 151, 153, 155, 192, 193, 276, 278]}, "(ζ, ζ, 0)": {"ζ = 0": [-7, -7, 0, 0, 0, 28, 28, 36, 36, 50, 50, 69, 70, 70, 72, 78, 78, 82, 88, 90, 92, 92, 97, 102, 106, 106, 108, 108, 116, 116, 116, 117, 122, 130, 132, 136, 145, 145, 145, 145, 153, 153, 153, 164, 196, 204, 276, 287], "ζ = 1/3*": [27, 27, 30, 41, 43, 49, 49, 51, 71, 71, 73, 73, 76, 77, 80, 80, 86, 90, 90, 90, 92, 92, 97, 98, 98, 99, 99, 100, 116, 116, 120, 120, 123, 123, 132, 135, 135, 135, 151, 151, 152, 152, 153, 153, 192, 192, 277, 277], "ζ = 1/2": [30, 36, 37, 39, 54, 55, 55, 55, 57, 58, 58, 63, 64, 66, 67, 68, 80, 81, 95, 95, 99, 100, 102, 103, 104, 104, 105, 110, 113, 116, 119, 122, 123, 124, 124, 128, 143, 146, 148, 148, 150, 151, 153, 155, 192, 193, 276, 278]}, "(0, 0, ζ)": {"ζ = 0": [-7, -7, 0, 0, 0, 28, 28, 36, 36, 50, 67, 69, 69, 70, 78, 78, 82, 82, 88, 90, 92, 92, 97, 97, 106, 106, 108, 108, 116, 116, 116, 116, 117, 122, 130, 145, 145, 145, 145, 145, 153, 153, 153, 153, 196, 204, 287, 287], "ζ = 1/4*": [-6, -6, -2, -2, 20, 29, 29, 34, 34, 47, 67, 70, 71, 71, 77, 77, 78, 80, 88, 89, 93, 93, 97, 97, 107, 107, 108, 108, 116, 116, 116, 116, 122, 124, 129, 141, 145, 145, 145, 145, 153, 153, 153, 153, 197, 203, 287, 287], "ζ = 1/2": [-4, -4, -4, -4, 32, 32, 32, 32, 37, 37, 70, 70, 73, 73, 73, 73, 76, 76, 89, 89, 95, 95, 95, 95, 107, 107, 107, 107, 116, 116, 116, 116, 127, 127, 133, 133, 145, 145, 145, 145, 153, 153, 153, 153, 201, 201, 287, 287]}}, "density_of_states": {"bin_width_cm-1": 20, "percent_of_modes": [1, 8, 11, 15, 15, 14, 12, 16, 0, 4, 0, 0, 0, 3, 1], "percent_imaginary": "<0.1"}, "mean_frequency_cm-1": null, "zero_point_energy_meV_per_atom": null, "vibrational_entropy_J_per_K_mol_atoms": null, "isochoric_heat_capacity_J_per_K_mol_atoms": null}, "structure": {"cell": {"a": 5.686, "c": 18.625}, "sites": [["K", "2c", "1/3", "2/3", 0.25], ["K", "4e", 0, 0, 0.1472], ["K", "4f", "1/3", "2/3", 0.05], ["Cu", "2d", "1/3", "2/3", 0.75], ["As", "4f", "1/3", "2/3", 0.6266]], "relaxed_in": "r²SCAN+rVV10", "starting_structure": "a calculated one from the Materials Project"}, "ground_state": {"method": "r²SCAN+rVV10", "program": "our DFT code", "energy_above_hull_meV_per_atom": 0, "magnetic_order": "none"}, "notes_on_the_results": {"notes": ["The force constants are from frozen waves at 4 distinct wavevectors, on a superlattice that is at least 11 Å across. One more wave was calculated, where the interpolation was imaginary.", "It isn't settled whether any mode is imaginary. The lowest calculated mode is 7i cm⁻¹ at Γ. That mode's stiffness is within the calculation's noise of zero. It has 51% of its kinetic energy on As and 49% on K, and moves the atoms mostly perpendicular to c.", "The optical frequencies at Γ are without the shift of the longitudinal modes, which takes none above the highest.", "The sums over the modes don't count as values, since they need every mode to be real, which is in doubt. With every imaginary mode taken as a real one of the same size, the sums over the zone give a mean frequency of 106 cm⁻¹, a zero-point energy of 19.8 meV per atom, and at 298 K an entropy of 45.3 and a heat capacity of 24.3 J/(K·mol of atoms). The lowest gap in the spectrum runs from 164 to 192 cm⁻¹.", "The dispersion's lines are in the reciprocal axes of the conventional cell, and run from Γ up to the wave that doubles the primitive cell. A point with * is interpolated, which is least sure for the lowest branches, and can make a real mode imaginary. At ζ = 0 the longitudinal modes have their shift for that direction. Here the interpolation may well make the lowest modes too soft.", "The remaining notes are on the crystal's structure and ground state.", "At its size, the gap in r²SCAN+rVV10 is typically 20 to 40% too narrow, by our tests, and can be under half the real one."]}, "run_times": {"this_property": ["Our DFT code, r²SCAN+rVV10 single point, 40 runs: from 14 s (16 atoms, 192 k-points) to 3.5 min (32 atoms, 128 k-points) on 16 vCPUs (AMD EPYC), summing to 90 min.", "Our DFT code, r²SCAN DFPT permittivity and Born charges with their ground state (16 atoms, 98 k-points, further k-points of its own for the field's response): 96 s on 16 vCPUs (AMD EPYC).", "phonopy, phonon spectrum and thermal properties from given force constants (16 atoms): 4 s on 4 vCPUs (AMD EPYC).", "phonopy, phonon density of states from given force constants (16 atoms): 2 s on 4 vCPUs (AMD EPYC).", "phonopy, phonon dispersion from given force constants (16 atoms): 3 s on 4 vCPUs (AMD EPYC).", "Together these used 24 vCPU-hours."]}}